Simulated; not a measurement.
{"formula": "CaLaMg4Ir2", "space_group": "Amm2", "property": "optical response and colour of a metal", "method": {"name": "r²SCAN", "program": "dft", "known_error": "In our tests on 21 metals, its reflectance near 633 nm missed the measured one by 4 percentage points in the median, but by 19 to 28 in copper, TiN and AuAl₂, and in an earlier test by 38 in VN."}, "notes": ["The spectrum is that of independent particles, without local fields or spin–orbit coupling. The free electrons' damping isn't calculated, but taken as 0.1 eV. The transitions between bands are smeared by 0.1 eV, and their lifetimes, which would smooth peaks and dips, are left out.", "A reflectance is a flat surface's at normal incidence, and the colour is that of its mirror reflection in daylight. They and ε are means over polarisations. The film is free-standing and has that mean ε, and the sunlight is AM1.5G. The sphere is far smaller than the wavelength, and a value for a range is a mean over photon energy. The dip is the lowest clear local minimum from 390 to 750 nm, and its place is only rough.", "r²SCAN misplaces the f levels of La, so the transitions from or to them are unreliable.", "The lowest plasmon is taken as the first energy at which ε₁ rises through zero with an ε₂ under 2, or under 5 if that zero is sharp. The strongest peak of energy loss can lie far higher. Over 8 eV ε₁ often grazes zero, so the plasmon can be many eV wide, and another zero could have counted. Its energy hasn't been tested against measurement."], "structure": {"cell": {"a": 8.236, "b": 4.264, "c": 10.278}, "sites": [["Ca", "2a", 0, 0, 0], ["La", "2b", 0.5, 0, 0.1112], ["Mg", "4c", 0.1832, 0, 0.7182], ["Mg", "4c", 0.3042, 0, 0.3919], ["Ir", "2a", 0, 0, 0.2878], ["Ir", "2b", 0.5, 0, 0.8201]], "relaxed_in": "r²SCAN", "starting_structure": "a calculated one from the Open Quantum Materials Database"}, "values": {"unscreened_plasma_energy_of_free_electrons_eV": 3.44, "least_unscreened_plasma_energy_over_polarisations_eV": 2.62, "polarisation_of_plasmon_and_onset": "along a", "lowest_plasmon_eV": 10.55, "interband_onset_eV": null, "reflectance_percent": {"450 nm": 52, "550 nm": 49, "633 nm": 52, "650 nm": 53}, "permittivity_at_633_nm": {"ε1": -2.1, "ε2": 15}, "dip_in_reflectance": {"wavelength_nm": 560, "reflectance_percent": 49}, "interband_ε2": {"0.5 eV": 61, "0.75 eV": 52, "1 eV": 28, "1.25 eV": 22, "1.5 eV": 20, "2 eV": 14, "3 eV": 12, "5 eV": 4.1}, "plasmonic_quality_−ε1/ε2_at_633_nm": 0.15, "colour_CIELAB": {"L*": 76, "a*": 2, "b*": -2, "C*": 3}, "sunlight_absorbed_by_an_opaque_piece_percent": 42, "daylight_through_a_10_nm_film_percent": 31, "width_of_hyperbolic_range_eV": 0.0, "absorption_of_a_small_sphere_in_water_um2_per_um3": {"400 to 700 nm": 19, "700 to 1350 nm": 6.7}, "mean_interband_ε2_from_800_to_2500_nm": 34}, "ground_state": {"method": "r²SCAN", "program": "dft", "energy_above_hull_meV_per_atom": 21, "magnetic_order": "none"}, "notes_on_the_results": {"notes": ["The free electrons' plasma energy is 3.44 eV (3.8 along a, 3.7 along b and 2.6 along c). The plasmon is given for light polarised along a, where the crystal conducts best. That polarisation's ε₁ first rises through zero at 7.20 eV, but with an ε₂ of 2.1 that is too damped to count as a plasmon. With such a loss a zero counts only if its width is under a fifth of its energy, and this one's width is 6.60 eV. The lowest zero that is sharp, or has little loss, is the plasmon at 10.55 eV.", "For light polarised along a, the ε₂ of the transitions between bands is already over 1 at 0.3 eV, the lowest energy that is looked at, so no onset is given. A clear window, in which it stays under 1 just above the plasmon, is looked for only where the plasmon lies under 5 eV.", "At 633 nm, by axis, ε is −5.1 + 13i along a, −1.6 + 17i along b and 0.31 + 14i along c. Depending on the polarisation, it reflects 56% along a, 53% along b and 47% along c, a contrast of 9 points.", "The absorption of a small sphere of it in water has no strong, clear peak between 0.5 and 5 eV, but rises to 120 μm² per μm³ by 5 eV. The sphere's plasmon needs ε₁ near −3.5 and a small ε₂.", "From 1.90 eV to 3.12 eV, ε₁ is negative for one polarisation and positive for another, and that is the widest of several such stretches. But to count as hyperbolic it has to be larger in size than ε₂ in both, and no such range is 0.05 eV wide. Within that stretch it comes nearest at 2.48 eV, where ε is −4.0 + 12i along a, −2.7 + 15i along b and 3.9 + 14i along c."]}, "run_times": {"this_property": ["r²SCAN single point with independent-particle optics (8 atoms, 400 k-points, 200-point k-mesh for the optics, 128 bands, k·p interpolation between the k-points): 3.0 min on 4 vCPUs (AMD EPYC)."]}}